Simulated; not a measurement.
{"formula": "BeO", "crystal": "BeO", "space_group": "P6_3mc", "property": "how much a point defect lowers the lattice thermal conductivity", "of": {"defect": "Ge on Be's site", "site": "2b (0.3333, 0.6667, 0.0001)", "charge": 2, "unpaired_electrons": 0, "guest's_distance_from_that_site_in_r²SCAN_Å": 0.03, "masses_amu": {"Ge": 72.6, "Be": 9.0}, "1e20_per_cm3_as_percent_of_the_atoms": 0.069}, "series": ["Defects on Be's site in BeO, at a charge of +2, as scatterers of heat", "Ge on Be's site in BeO, at each charge, as a scatterer of heat", "Ge on Be's site in different crystals, at a charge of +2, as a scatterer of heat"], "method": {"programs": "VASP 6.6.1 for the forces, phono3py 4.13 for three-phonon scattering and the Boltzmann equation, FourPhonon 1.3 for four-phonon scattering, and our own scripts for the sum over the three lowest branches, isotope scattering (by Tamura's formula), relaxations, force constants and T-matrix", "steps": ["The defect's spin and starting structure were taken from a separate search of ours in VASP, among several structures. By that search's energies in r²SCAN, set against HSE06's band edges, this is its stable charge for Fermi levels from 0 to 5.01 eV above the valence-band top, in a gap of 9.56 eV.", "It was relaxed in r²SCAN in supercells of 72 and 192 sites, and from r²SCAN's structure in HSE06 and in PBEsol in 72, each at that method's own lattice constants, in a uniform background charge. Since one k-point can distort a defect in the small supercell, r²SCAN relaxed it there with 3 symmetric ones, and the force that one alone then leaves was taken out of the other two methods' relaxations. Its distances and stretching constants are given for the large supercell in r²SCAN, and for the small one in the other two.", "In each of those, force constants were calculated for the guest and its first neighbours, and for any far-moved or spin-bearing atoms and their neighbours, by moves of ±0.02 Å, with symmetry used for equivalent atoms. In r²SCAN's small supercell that was done for the nearest 18 atoms, out to about the second neighbours, and every method takes the outer ones' part from there. HSE06 and PBEsol take the change from the small supercell to the large one from r²SCAN. Further out, to about 7 Å, the change in the force constants comes from the defect's strain and the pure crystal's third-order constants.", "Each phonon's rate of scattering is the T-matrix's, which holds to all orders for one defect in an endless crystal (after Mingo and others, 2010). It's averaged over the defect's orientations, multiplied by the concentration, and added to the phonon's other rates. A rate that is given for a frequency is a weighted mean over the phonons within about 12% of it, each scaled to it as the fourth power (or within about 20% and as the square, for the pure crystal's). So near a sharp resonance it can be far from the rate at that very frequency. Mass and bonds interfere, so their separate parts don't add up to the whole. A resonance here is a frequency at which one scattering channel's phase shift rises through an odd multiple of π/2, where that channel scatters as strongly as it can. It may be sharp or very broad, and is counted only if the shift goes on by at least 0.1π before it falls back. The shifts are found with the crystal's spectrum smoothed over about 0.2% of its highest frequency, so a resonance that needs a sharper feature of that spectrum, such as a flat band's edge, isn't counted. In 200 tests on coarser grids of frequencies and wavevectors, 96% gave the same result within 3%. In the others the lowest resonance moved by up to 60%, or was found on only one grid.", "The pure crystal was relaxed in each method, at 0 K and with no thermal expansion. HSE06's was relaxed in r²SCAN with the hybrid's change in the forces and stress added, as found in a supercell of 72 atoms.", "Its harmonic force constants come from moving each atom by ±0.02 Å, in r²SCAN in a supercell of 192 atoms. HSE06's and PBEsol's are those, plus the method's own difference from r²SCAN in 72 atoms. Each supercell has one k-point, away from Γ, and a cutoff of 420 eV. The dipoles' long-range part has VASP's Born charges in PBEsol, and the electronic permittivity in r²SCAN from our DFT code. It's multiplied by 0.97 in HSE06 and 0.87 in PBEsol, as fitted to their distant force constants.", "Its third- and fourth-order constants were fitted to the forces in small, randomly shaken supercells, in r²SCAN and in PBEsol. HSE06 has no fit of its own. It takes r²SCAN's, with the third order multiplied by 1.06, the ratio of the two methods' cubic forces in one shaken supercell.", "The conductivity is the lattice's alone, with three-phonon, four-phonon and natural isotope scattering, and is a mean over directions unless one is named. Relaxation times were summed over a mesh of 10,625 wavevectors, except in the three lowest branches, which our own script summed over 6,000 distinct ones that crowd towards Γ. There the three- and four-phonon rates are interpolated, with the three-phonon ones near Γ calculated on meshes two and four times as fine. For longer waves than were calculated, both are taken to fall as the square of the frequency. What the full solution of the Boltzmann equation adds to the relaxation times' result was taken from a mesh of 2,025 wavevectors, and the tunnelling between branches was added."], "known_error": "This method missed our pass mark against measurements at 300 K. For 11 impurities that give few free carriers, r²SCAN's added thermal resistivity is typically off by a factor of 1.6, either way, where the mark was 1.5. The worst three are off by 2.5 to 3, and the conductivity itself typically by 22%. Of 21 pairs of their samples that differ clearly, 15 are in the right order. A twelfth impurity gave no result. No oxide is in that check. It's much worse for dopants that give free carriers. For five in Si, 3C-SiC and GaN, the measured added resistivity is typically four times r²SCAN's, and can be far more, probably because the carriers' own scattering is left out. So these values aren't those of a crystal with that many free carriers. The change in the force constants is cut off beyond the nearest atoms, in every method alike. Against r²SCAN's own forces for a frozen sound wave, on ten dopants, that put the bonds' part of the scattering off by about 10% in the middle of the acoustic band, and by a typical factor of 1.5 (2.7 at worst) at the lowest frequencies tested, either way. Against published calculations of 12 defects, r²SCAN's added resistivity is within 40% for nine. For three shallow dopants it's about two to four times smaller than theirs, which we haven't explained."}, "results": {"r²SCAN": {"mean_conductivity_at_300_K_without_free_carriers_W_per_m_K": {"pure": 348, "1e17 per cm³": 347, "1e18 per cm³": 341, "1e19 per cm³": 292, "1e20 per cm³": 143, "1e21 per cm³": 36.3}, "defects_per_cm3_that_lower_it_by": {"a tenth": 5.6e+18, "half": 6.5e+19}, "with_1e20_defects_per_cm3": {"fall_at_300_K_percent": 59, "added_thermal_resistivity_at_300_K_m_K_per_kW": 4.1, "conductivity_at_300_K_with_part_of_the_scattering_W_per_m_K": {"the change of mass alone": 185, "the change of the bonds alone": 214}, "other_conductivities_W_per_m_K": {"across c, at 300 K": {"pure": 346, "with_defects": 143}, "along c, at 300 K": {"pure": 353, "with_defects": 143}, "at 200 K": {"pure": 692, "with_defects": 179}, "at 400 K": {"pure": 228, "with_defects": 119}, "at 600 K": {"pure": 131, "with_defects": 87.0}, "with boundaries that limit free paths to 20 nm, at 300 K": {"pure": 55.0, "with_defects": 41.3}, "with boundaries that limit free paths to 100 nm, at 300 K": {"pure": 155, "with_defects": 82.5}, "with boundaries that limit free paths to 1000 nm, at 300 K": {"pure": 291, "with_defects": 120}}, "below_which_half_of_the_heat_is_carried_by_relaxation_times_at_300_K": {"frequency_THz": {"pure": 11}, "free_path_nm": {"pure": 87}}, "mean_scattering_rates_of_phonons_at_300_K_per_ns": {"3 THz": {"by_the_defects": 5.5, "by_their_mass_alone": 4.4, "by_their_bonds_alone": 0.3, "in_the_pure_crystal": 11}, "4 THz": {"by_the_defects": 38, "by_their_mass_alone": 27, "by_their_bonds_alone": 1.1, "in_the_pure_crystal": 22}, "6 THz": {"by_the_defects": 360, "by_their_mass_alone": 390, "by_their_bonds_alone": 6.5, "in_the_pure_crystal": 56}, "8 THz": {"by_the_defects": 110, "by_their_mass_alone": 94, "by_their_bonds_alone": 29, "in_the_pure_crystal": 85}, "12 THz": {"by_the_defects": 91, "by_their_mass_alone": 51, "by_their_bonds_alone": 67, "in_the_pure_crystal": 73}, "16 THz": {"by_the_defects": 180, "by_their_mass_alone": 64, "by_their_bonds_alone": 140, "in_the_pure_crystal": 89}}}, "lowest_resonance": {"frequency_THz": 5.3}, "the_guest's_neighbours": [{"to": "3 O", "distance_Å": 1.76, "stretching_constant_eV_per_Å2": 24.6}, {"to": "1 O", "distance_Å": 1.77, "stretching_constant_eV_per_Å2": 22.3}], "Be's_neighbours_in_the_pure_crystal": [{"to": "3 O", "distance_Å": 1.64, "stretching_constant_eV_per_Å2": 5.0}, {"to": "1 O", "distance_Å": 1.65, "stretching_constant_eV_per_Å2": 4.6}], "principal_stiffnesses_against_moving_that_atom_alone_eV_per_Å2": {"Ge": [39.3, 45.3, 45.3], "Be in the pure crystal": [15.8, 16.9, 16.9]}}, "HSE06": {"mean_conductivity_at_300_K_without_free_carriers_W_per_m_K": {"pure": 377, "1e17 per cm³": 376, "1e18 per cm³": 369, "1e19 per cm³": 315, "1e20 per cm³": 153, "1e21 per cm³": 39.2}, "defects_per_cm3_that_lower_it_by": {"a tenth": 5.3e+18, "half": 6.3e+19}, "with_1e20_defects_per_cm3": {"fall_at_300_K_percent": 59, "added_thermal_resistivity_at_300_K_m_K_per_kW": 3.9, "conductivity_at_300_K_with_part_of_the_scattering_W_per_m_K": {"the change of mass alone": 193, "the change of the bonds alone": 233}, "other_conductivities_W_per_m_K": {"across c, at 300 K": {"pure": 374, "with_defects": 152}, "along c, at 300 K": {"pure": 385, "with_defects": 154}, "at 200 K": {"pure": 749, "with_defects": 192}, "at 400 K": {"pure": 249, "with_defects": 129}, "at 600 K": {"pure": 146, "with_defects": 95.3}, "with boundaries that limit free paths to 20 nm, at 300 K": {"pure": 56.8, "with_defects": 42.8}, "with boundaries that limit free paths to 100 nm, at 300 K": {"pure": 162, "with_defects": 86.6}, "with boundaries that limit free paths to 1000 nm, at 300 K": {"pure": 312, "with_defects": 126}}, "below_which_half_of_the_heat_is_carried_by_relaxation_times_at_300_K": {"frequency_THz": {"pure": 11}, "free_path_nm": {"pure": 92}}, "mean_scattering_rates_of_phonons_at_300_K_per_ns": {"3 THz": {"by_the_defects": 5.4, "by_their_mass_alone": 4.1, "by_their_bonds_alone": 0.31, "in_the_pure_crystal": 12}, "4 THz": {"by_the_defects": 38, "by_their_mass_alone": 24, "by_their_bonds_alone": 1.1, "in_the_pure_crystal": 22}, "6 THz": {"by_the_defects": 360, "by_their_mass_alone": 390, "by_their_bonds_alone": 6.6, "in_the_pure_crystal": 51}, "8 THz": {"by_the_defects": 110, "by_their_mass_alone": 100, "by_their_bonds_alone": 30, "in_the_pure_crystal": 75}, "12 THz": {"by_the_defects": 89, "by_their_mass_alone": 51, "by_their_bonds_alone": 66, "in_the_pure_crystal": 73}, "16 THz": {"by_the_defects": 160, "by_their_mass_alone": 73, "by_their_bonds_alone": 120, "in_the_pure_crystal": 85}}}, "lowest_resonance": {"frequency_THz": 5.3}, "the_guest's_neighbours": [{"to": "3 O", "distance_Å": 1.75, "stretching_constant_eV_per_Å2": 25.2}, {"to": "1 O", "distance_Å": 1.76, "stretching_constant_eV_per_Å2": 22.6}], "Be's_neighbours_in_the_pure_crystal": [{"to": "3 O", "distance_Å": 1.64, "stretching_constant_eV_per_Å2": 5.5}, {"to": "1 O", "distance_Å": 1.65, "stretching_constant_eV_per_Å2": 5.1}], "principal_stiffnesses_against_moving_that_atom_alone_eV_per_Å2": {"Ge": [39.7, 45.7, 45.7], "Be in the pure crystal": [16.7, 17.8, 17.8]}}, "PBEsol": {"mean_conductivity_at_300_K_without_free_carriers_W_per_m_K": {"pure": 366, "1e17 per cm³": 366, "1e18 per cm³": 359, "1e19 per cm³": 308, "1e20 per cm³": 154, "1e21 per cm³": 40.1}, "defects_per_cm3_that_lower_it_by": {"a tenth": 5.5e+18, "half": 6.8e+19}, "with_1e20_defects_per_cm3": {"fall_at_300_K_percent": 58, "added_thermal_resistivity_at_300_K_m_K_per_kW": 3.8, "conductivity_at_300_K_with_part_of_the_scattering_W_per_m_K": {"the change of mass alone": 187, "the change of the bonds alone": 232}, "other_conductivities_W_per_m_K": {"across c, at 300 K": {"pure": 362, "with_defects": 152}, "along c, at 300 K": {"pure": 376, "with_defects": 156}, "at 200 K": {"pure": 738, "with_defects": 195}, "at 400 K": {"pure": 241, "with_defects": 128}, "at 600 K": {"pure": 140, "with_defects": 93.2}, "with boundaries that limit free paths to 20 nm, at 300 K": {"pure": 55.7, "with_defects": 42.3}, "with boundaries that limit free paths to 100 nm, at 300 K": {"pure": 158, "with_defects": 85.9}, "with boundaries that limit free paths to 1000 nm, at 300 K": {"pure": 301, "with_defects": 125}}, "below_which_half_of_the_heat_is_carried_by_relaxation_times_at_300_K": {"frequency_THz": {"pure": 10}, "free_path_nm": {"pure": 91}}, "mean_scattering_rates_of_phonons_at_300_K_per_ns": {"3 THz": {"by_the_defects": 6.8, "by_their_mass_alone": 4.8, "by_their_bonds_alone": 0.37, "in_the_pure_crystal": 12}, "4 THz": {"by_the_defects": 56, "by_their_mass_alone": 30, "by_their_bonds_alone": 1.3, "in_the_pure_crystal": 22}, "6 THz": {"by_the_defects": 300, "by_their_mass_alone": 350, "by_their_bonds_alone": 8.5, "in_the_pure_crystal": 49}, "8 THz": {"by_the_defects": 92, "by_their_mass_alone": 87, "by_their_bonds_alone": 45, "in_the_pure_crystal": 70}, "12 THz": {"by_the_defects": 91, "by_their_mass_alone": 56, "by_their_bonds_alone": 62, "in_the_pure_crystal": 74}, "16 THz": {"by_the_defects": 160, "by_their_mass_alone": 74, "by_their_bonds_alone": 120, "in_the_pure_crystal": 94}}}, "lowest_resonance": {"frequency_THz": 5.0}, "the_guest's_neighbours": [{"to": "3 O", "distance_Å": 1.77, "stretching_constant_eV_per_Å2": 23.1}, {"to": "1 O", "distance_Å": 1.78, "stretching_constant_eV_per_Å2": 20.7}], "Be's_neighbours_in_the_pure_crystal": [{"to": "3 O", "distance_Å": 1.65, "stretching_constant_eV_per_Å2": 5.6}, {"to": "1 O", "distance_Å": 1.65, "stretching_constant_eV_per_Å2": 5.1}], "principal_stiffnesses_against_moving_that_atom_alone_eV_per_Å2": {"Ge": [36.2, 41.8, 41.8], "Be in the pure crystal": [16.0, 17.0, 17.0]}}}, "agreement": "At 300 K, 1e20 of these defects per cm³ lower the mean conductivity by 59% in r²SCAN, 59% in HSE06 and 58% in PBEsol. So the methods agree closely on the added resistivity, whose largest value is 1.09 times the smallest. Beside that of the Be that it replaces, the guest's mean stiffness is 161% higher in r²SCAN, 151% higher in HSE06 and 139% higher in PBEsol. In r²SCAN the changes of mass and of the bonds scatter about equally; in HSE06 and PBEsol the change of mass alone scatters more than that of the bonds. The lowest resonance is at 5.3 THz in r²SCAN, 5.3 THz in HSE06 and 5.0 THz in PBEsol.", "structure": {"host": {"cell_in_Å": {"r²SCAN": {"a": 2.693, "c": 4.374}, "HSE06": {"a": 2.684, "c": 4.36}, "PBEsol": {"a": 2.694, "c": 4.376}}, "sites_in_r²SCAN": [["Be", "2b", 0.3333, 0.6667, 0.0001], ["O", "2b", 0.3333, 0.6667, 0.3779]], "starting_structure": "a measured one from the Crystallography Open Database"}, "the_guest's_place_in_r²SCAN_as_fractions_of_the_cell": [0.334, 0.667, 0.993], "nearby_atoms_in_r²SCAN_in_Å_from_the_guest_with_x_along_a_and_y_in_the_plane_of_a_and_b": [["Ge", 0.0, 0.0, 0.0], ["O", 1.45, -0.84, -0.54], ["O", 0.0, 1.67, -0.54], ["O", -1.45, -0.84, -0.54], ["O", 0.0, 0.0, 1.77], ["O", 0.0, 0.0, -2.64], ["Be", 1.39, -0.8, -2.29], ["Be", 0.0, 1.61, -2.29], ["Be", -1.39, -0.8, -2.29], ["Be", -1.43, 2.42, 0.06], ["Be", 1.38, -2.45, 0.06], ["Be", 2.81, 0.02, 0.06], ["Be", 1.43, 2.42, 0.06], ["Be", -2.81, 0.03, 0.06], ["Be", -1.38, -2.45, 0.06], ["Be", 1.43, -0.83, 2.3], ["Be", 0.0, 1.65, 2.3], ["Be", -1.43, -0.83, 2.3]]}, "notes": {"on all the methods": ["These values are for this defect alone, spread at random, with no clusters or precipitates. The higher concentrations may be far more than the crystal can dissolve.", "A charged defect comes with free carriers or with other defects that balance its charge, and their own scattering is left out, as is any heat that carriers conduct. For a shallow dopant, the free carriers can scatter more than the dopant does.", "The charge's pull on the ions is included only within the supercell. In 16 tests in r²SCAN, carrying it on to 11 Å by Coulomb's law typically raised the added resistivity by about 10% (from −4 to +21%), so it's probably a little low here, unless other charges screen that pull. The rates at the lowest frequencies typically rose by half, and at most nearly threefold, while some others fell. In 56 more tests it moved the lowest resonance by over 10% in about a tenth, and at most by a factor of two.", "Spin–orbit coupling is left out.", "In r²SCAN, the added resistivity at 1e20 per cm³ changes by 1.1% without the finest mesh of wavevectors, by relaxation times, and by 0.81% if the second neighbours' own force constants come from the strain alone.", "The pure crystal's own force constants and scattering rates were calculated once beforehand, in 112 core-hours, which the runs below leave out.", "VASP prints its BRMIX warning once in a charged cell's first, rough run, since that starts from neutral atoms' density. That one is harmless."]}, "run_times": ["r²SCAN relaxation in VASP (72 atoms): 241 s on 32 vCPUs (AMD EPYC).", "r²SCAN relaxation in VASP, 2 runs (72 to 192 atoms): 47 to 897 s each on 16 vCPUs (AMD EPYC, Intel Xeon).", "r²SCAN force constants in VASP, 3 runs (72 to 192 atoms): 890 to 1,628 s each on 16 vCPUs (AMD EPYC, Intel Xeon).", "the change in the force constants, and the supercell's stability, 4 runs: 1 to 2 s each on 4 vCPUs (AMD EPYC, Intel Xeon).", "the T-matrix, and the Boltzmann equation in phono3py, 3 runs: 212 to 344 s each on 16 vCPUs (AMD EPYC, Intel Xeon).", "the scattering's phase shifts, for any resonances, 3 runs: 48 to 92 s each on 16 vCPUs (AMD EPYC).", "HSE06 relaxation in VASP (72 atoms): 170 s on 16 vCPUs (AMD EPYC).", "HSE06 force constants in VASP (72 atoms): 1,384 s on 16 vCPUs (AMD EPYC).", "PBEsol relaxation in VASP (72 atoms): 57 s on 16 vCPUs (Intel Xeon).", "PBEsol force constants in VASP (72 atoms): 238 s on 16 vCPUs (AMD EPYC)."]}